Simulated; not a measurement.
{"formula": "BiSc6Se4", "space_group": "Cmcm", "property": "orbital make-up of the electronic states", "method": {"name": "r²SCAN, with Löwdin's projections of the states", "program": "our DFT code", "known_error": "In our tests on 61 crystals, our DFT code and VASP agreed within 0.05 eV on a centre and 1 point on a share nine times in ten, but another choice of orbitals often changes a share by 10 to 60% of itself, and typically moves a centre by 0.1 eV, or by 0.3 for an early metal's d and 0.7 for a metal's p."}, "notes": ["Our DFT code projects the states on free atoms' orbitals, made orthogonal by Löwdin's method, and our own script averages over energy, so counts and shares are approximate.", "A shell's centre is the mean energy of the middle 80% of its filled states, over all its element's atoms, and its marks are the means around their 10% and 90% points. Its count includes its share of the bonds, so a formally empty shell has one too.", "Energies are from the Fermi level, and states are counted down to −17 eV. A shell may have gaps between its marks, so its centre is a mean and needn't be a level. Weight in a distant band can pull a mark far out, and the centre too.", "Densities of states are of both spins, and are converged to about 5%, except beside narrow peaks and in dips. Those at the Fermi level are averaged over about 0.1 eV, so beside a steep edge they take in its tail.", "The rest of the states lies in shells that aren't named, such as most elements' outer s, or in no orbital, as between the atoms. Most metals' empty p shells aren't projected on, so their neighbours' counts and shares take in part of that weight.", "The d shell of Sc is wide enough to take in part of the neighbours' states, so its weight in the filled states and at the Fermi level can be too high.", "These states are calculated without spin–orbit coupling, which would split Bi 6p and Se 4p."], "values": {"filled_shells": {"Bi 6s": {"electrons_per_atom": 1.6, "centre_eV": -11.68, "lower_mark_eV": -12.0, "upper_mark_eV": -10.6}, "Bi 6p": {"electrons_per_atom": 4.0, "centre_eV": -3.24, "lower_mark_eV": -4.9, "upper_mark_eV": -2.0}, "Sc 3d": {"electrons_per_atom": 2.0, "centre_eV": -2.47, "lower_mark_eV": -7.8, "upper_mark_eV": -0.2}, "Se 4p": {"electrons_per_atom": 4.7, "centre_eV": -5.15, "lower_mark_eV": -6.5, "upper_mark_eV": -3.9}}, "states_at_the_fermi_level_per_eV_per_atom": 0.71, "mean_states_per_eV_per_atom_in_ranges_from_the_fermi_level": {"−1.5 to 0 eV": 0.44, "−0.3 to 0 eV": 0.75, "0 to 0.3 eV": 0.66, "0 to 1.5 eV": 1.01}, "shares_at_the_fermi_level_percent": {"Sc 3d": 87, "Se 4p": 3, "Bi 6p": 1, "the rest": 9}, "states_at_the_fermi_level_per_eV_per_atom_of_its_element": {"Bi 6s": 0.011, "Bi 6p": 0.068, "Sc 3d": 1.14, "Se 4p": 0.065}}, "structure": {"cell": {"a": 3.88, "b": 12.627, "c": 19.507}, "sites": [["Bi", "4c", 0, 0.1736, 0.25], ["Sc", "4a", 0, 0, 0], ["Sc", "4c", 0, 0.8507, 0.25], ["Sc", "8f", 0, 0.2681, 0.0958], ["Sc", "8f", 0, 0.453, 0.6633], ["Se", "8f", 0, 0.0877, 0.6232], ["Se", "8f", 0, 0.3586, 0.5387]], "relaxed_in": "r²SCAN", "starting_structure": "a calculated one from the Alexandria database"}, "ground_state": {"method": "r²SCAN", "program": "our DFT code", "energy_above_hull_meV_per_atom": 45, "magnetic_order": "none"}, "notes_on_the_results": {"notes": ["Within 1.5 eV of the Fermi level the density of states, per eV and atom and averaged over about 0.1 eV, is highest (1.98) at +1.45 eV. Within 1.5 eV of the Fermi level it is lowest (0.066) at the lower end of that range."]}, "run_times": {"this_property": ["Our DFT code, r²SCAN single point with density of states (22 atoms, 300 k-points, 1,296-point k-mesh for the density of states): 3.3 min on 16 vCPUs (AMD EPYC)."]}}